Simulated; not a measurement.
{"formula": "Y2Fe6Ge3", "space_group": "P-62m", "property": "Bader charges", "method": {"name": "r²SCAN, with Bader's analysis of the density", "program": "our DFT code", "known_error": "In our tests on over 100 crystals, our DFT code's and VASP's mean charges of an element differed by 0.01 e in the median, and by about 0.3 e at most, in perchlorates, where our DFT code's match a calculation with all the electrons."}, "notes": ["Sites are numbered by element in the order of the structure's list, and are given only where an element's atoms differ by 0.05 e or more.", "A Bader charge is not an oxidation state: in a salt it's usually smaller, and in an alloy it also counts how the atoms share the space.", "Our own script averages the atoms' charges, and gives any maximum of the density on a bond between two like atoms of a non-metal or metalloid to those atoms.", "Electrons between the atoms, as in an electride, count as an atom's unless the density has a maximum there.", "The remaining notes are on the crystal's structure and ground state.", "r²SCAN puts the magnetic metals Cr, Fe and Co too low in energy beside many of their compounds, so one that has been made can seem unstable, most of all where that element is among its competing phases.", "r²SCAN can give a metal moments that are too large, or that the real one lacks, and can choose the wrong order."], "caution": "The crystal's structure or ground state is in some doubt; see the notes after the results.", "structure": {"cell": {"a": 7.138, "c": 4.03}, "sites": [["Y", "2c", "1/3", "2/3", 0], ["Fe", "3f", 0.1898, 0, 0], ["Fe", "3g", 0.7597, 0, 0.5], ["Ge", "3g", 0.3997, 0, 0.5]], "relaxed_in": "r²SCAN", "starting_structure": "a calculated one from the Alexandria database"}, "values": {"mean_charges_e": {"Y": 1.67, "Fe": 0.0, "Ge": -1.12}, "charges_of_unlike_sites_e": {"Fe1": -0.16, "Fe2": 0.16}, "mean_basin_volumes_Å3": {"Y": 15.1, "Fe": 13.8, "Ge": 21.5}}, "ground_state": {"method": "r²SCAN", "program": "our DFT code", "energy_above_hull_meV_per_atom": 111, "magnetic_order": "antiferromagnetic"}, "notes_on_the_results": {"notes": ["The remaining notes are on the crystal's structure and ground state.", "In its magnetic order, a distortion strains the crystal by up to 0.5% and shifts atoms by up to 0.08 Å, which is averaged out in the structure that is given."]}, "run_times": {"this_property": ["Our DFT code, r²SCAN single point with Bader charges (22 atoms, 270 k-points, spin-polarised): 4.5 min on 16 vCPUs (Intel Xeon)."]}}